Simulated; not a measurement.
{"formula": "V6GeSi", "space_group": "Pm-3", "property": "magnetocrystalline anisotropy and orbital moments", "method": {"name": "r²SCAN with spin–orbit coupling, by second variation with a local stand-in for r²SCAN's exchange–correlation kernel in the spins' response", "program": "dft", "known_error": "We haven't tested its orbital moments against measurements."}, "notes": ["Orbital moments are means over a site's atoms, within atomic spheres, in second variation, and positive where parallel to the atom's spin.", "The finest k-mesh has 432 points, with 68 empty bands and a smearing of 0.1 eV."], "caution": "The crystal's structure or ground state is in some doubt; see the notes after the results.", "values": {"anisotropy_constant_MJ_per_m3": null, "spin_magnetisation_T": 0.15, "orbital_moments_μB": {"spins along a": {"V": -0.003}}}, "structure": {"cell": {"a": 4.706}, "sites": [["V", "6f", 0.2561, 0, 0.5], ["Ge", "1a", 0, 0, 0], ["Si", "1b", 0.5, 0.5, 0.5]], "relaxed_in": "r²SCAN", "starting_structure": "a calculated one from the Materials Project"}, "ground_state": {"method": "r²SCAN", "program": "dft", "energy_above_hull_meV_per_atom": 0, "magnetic_order": "ferromagnetic", "kind_of_order_is_decided_in_this_method": false}, "notes_on_the_results": {"notes": ["Spin–orbit coupling is added to the collinear state by second variation. In r²SCAN the spin moments within atomic spheres are V 0.16 μB.", "The crystal and its order are cubic, so to second order in the coupling no direction is favoured. The fourth-order constant that is left isn't calculated. In a metal it is usually some hundredths of a MJ/m³, but can be much more where an atom has a large orbital moment.", "The remaining notes are on the crystal's structure and ground state.", "The magnetic order is undecided, since the lowest states are too close to rank with confidence. DFT often gives a metal weak moments that the real one lacks, so this one's may not be real."]}, "run_times": {"this_property": ["r²SCAN single point with force-theorem magnetic anisotropy (8 atoms, 432 k-points, spin-polarised): 43 s on 4 vCPUs (AMD EPYC)."]}}